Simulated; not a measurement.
{"material": "Hf0.5Zr0.5O2 with Nd on 12.5% of the cation sites and compensating vacancies on 3.12% of the O sites, stress-free", "wanted": "its permittivity, stiffness and piezoelectric constants", "series": ["Hf0.5Zr0.5O2 with 4 X on cation sites and 2 anion vacancies, in a cell of 32 formula units, stress-free: the element X changes", "Hf0.5Zr0.5O2 with 2n Nd on cation sites and n anion vacancies, in a cell of 32 formula units, stress-free: the number n changes", "Fluorite oxides with 4 Nd on cation sites and 2 anion vacancies, in a cell of 32 formula units, stress-free: the host changes"], "method": "Plane-wave PAW DFT in our DFT code, at 0 K, in a neutral periodic cell of 32 formula units, Hf14Zr14Nd4O62, with a smooth cutoff centred at 570 eV (510 in HSE06). Structures were searched with the learned potential PET-MAD, and relaxed on the forces of r²SCAN+rVV10. The cations are in one fixed quasi-random arrangement. Vacancies and guest anions are on the lowest sites that a search of each stress-free phase found. The search for the tetragonal phase leans against forms in which Hf and Zr lose their eighth bond, so such a form can lie lower. The cell's edges are relaxed and its angles held, but for the monoclinic one. The 4f shell of Nd is held in the core. Values in r²SCAN, PBEsol, LDA and HSE06 are each relaxed again in that functional, on its own lattice. Gaps are between the last filled and the first empty level on four k-points that include Γ, after a search for lower electronic states. Optical permittivities and Born charges are by perturbation theory, on k-points that our DFT code refines. The ions' harmonic response, the stiffness and the Berry phases are by finite differences on the k-point (¼, ¼, ¼), and in HSE06 on those four points.", "definitions": "Permittivities are relative and at fixed strain, stiffnesses are at fixed field, and piezoelectric constants are the proper ones. All are those of one domain, with no part from moving walls, hopping defects or a change of phase. Axes 1, 2 and 3 are x, y and z, which lie along or near each cell's a, b and c. In the polar phase a is the long axis, and c points along the polarisation as counted from the fluorite structure. The tetragonal phase has a cell like the fluorite's, and its fourfold axis is that of its largest shift, which is usually a. d33f is along c, with the plane across it clamped. A mean is a third of the trace. The effective polar frequency is that at which one vibration with all the Born charges' strength would give the ions' part of the permittivity. The shifts are means along axis 3, for a field or a strain along it, and linearity is tested only there. Coordinations are Hoppe's effective ones.", "known_errors": ["Mean errors of r²SCAN+rVV10 against measurements at room temperature, with marks that were set beforehand: monoclinic and polar fluorites' static permittivity, 17% on 4 values (mark 25%); bulk yttria-stabilised zirconia's static permittivity, 21% on 4 values (mark 20%) and 44% on 1 change with doping, which misses; doped tetragonal and cubic films' static permittivity, 41% on 6 values (mark 25%), which misses; yttria-stabilised zirconia's optical permittivity, 9% on 1 value (mark 10%).", "For HfO2 and its alloys alone, the sizes were off by these amounts: static permittivity −31 to +145% (8 values).", "For ZrO2 and its alloys alone, the sizes were off by these amounts: static permittivity −11 to +27% (6 values); optical permittivity +9% (1 value).", "Laboratories differ by up to about half on these permittivities. Stiffnesses, piezoelectric constants, strained films and uncompensated vacancies weren't checked against measurements.", "Against denser k-meshes, in one or two doped cells, the semilocal permittivities, stiffnesses and e33 moved by 0.2% at most, and the shears' e by under 2%, but the one k-point splits tetragonal HfO2's two equal principal values by up to 6%.", "In 16 polar cells VASP, along our DFT code's patterns of shifts, differed on average by 2.9% in the ions' part of ε33, 3.7% in e33 and 0.6% in C33.", "In 3 doped hafnias, the standard deviation between two or three quasi-random arrangements was 0 to 2% in the monoclinic phase's mean static permittivity, 1 to 5% in the polar one's, 18 to 39% in the tetragonal one's and 7 to 43% in e33.", "In 5 doped zirconias, the standard deviation between two or three quasi-random arrangements was 0 to 1% in the monoclinic phase's mean static permittivity, 1 to 10% in the polar one's, 2 to 7% in the tetragonal one's and 3 to 32% in e33."], "doubts": ["Some of these results are doubtful; see the notes after them."], "phases": {"polar orthorhombic (Pca2₁)": {"mean_static_permittivity": {"r²SCAN+rVV10": 24.6, "r²SCAN": 25.2, "PBEsol": 26.2, "LDA": 24.8, "HSE06": 24.6}, "static_permittivity_11_22_33": {"r²SCAN+rVV10": [21.2, 24.9, 27.6], "r²SCAN": [21.6, 25.8, 28.3], "PBEsol": [22.5, 26.8, 29.2], "LDA": [21.4, 25.4, 27.7], "HSE06": [20.8, 24.9, 28.0]}, "mean_optical_permittivity": {"r²SCAN+rVV10": 4.78, "r²SCAN": 4.75, "PBEsol": 5.19, "LDA": 5.19, "HSE06": 4.44}, "e33_C_per_m2": {"r²SCAN+rVV10": -1.03, "r²SCAN": -0.87, "PBEsol": -0.9, "LDA": -1.19, "HSE06": -0.82}, "e31_C_per_m2": {"r²SCAN+rVV10": -0.42, "r²SCAN": -0.71, "PBEsol": -0.24, "LDA": -0.12, "HSE06": -0.79}, "e32_C_per_m2": {"r²SCAN+rVV10": -1.22, "r²SCAN": -1.19, "PBEsol": -1.08, "LDA": -1.12, "HSE06": -1.13}, "e15_C_per_m2": {"r²SCAN+rVV10": 0.16, "r²SCAN": 0.07, "PBEsol": 0.19, "LDA": 0.23, "HSE06": 0.03}, "e24_C_per_m2": {"r²SCAN+rVV10": 0.71, "r²SCAN": 0.68, "PBEsol": 0.76, "LDA": 0.86, "HSE06": 0.61}, "d33_pm_per_V": {"r²SCAN+rVV10": -1.9, "r²SCAN": -1.2, "PBEsol": -1.8, "LDA": -2.8, "HSE06": -1.0}, "d31_pm_per_V": {"r²SCAN+rVV10": 1.1, "r²SCAN": -0.4, "PBEsol": 1.7, "LDA": 2.0, "HSE06": -1.0}, "d32_pm_per_V": {"r²SCAN+rVV10": -3.1, "r²SCAN": -2.7, "PBEsol": -3.0, "LDA": -2.9, "HSE06": -2.3}, "d15_pm_per_V": {"r²SCAN+rVV10": 3.1, "r²SCAN": 1.5, "PBEsol": 4.0, "LDA": 3.8, "HSE06": 0.8}, "d24_pm_per_V": {"r²SCAN+rVV10": 9.6, "r²SCAN": 9.3, "PBEsol": 11.1, "LDA": 12.5, "HSE06": 8.1}, "d33f_pm_per_V": {"r²SCAN+rVV10": -2.7, "r²SCAN": -2.25, "PBEsol": -2.36, "LDA": -3.17, "HSE06": -2.07}, "C11_C22_C33_GPa": {"r²SCAN+rVV10": [317, 361, 363], "r²SCAN": [301, 358, 362], "PBEsol": [303, 351, 353], "LDA": [342, 374, 372], "HSE06": [293, 367, 370]}, "C23_C13_C12_GPa": {"r²SCAN+rVV10": [130, 114, 141], "r²SCAN": [128, 105, 131], "PBEsol": [128, 111, 136], "LDA": [139, 131, 155], "HSE06": [128, 98, 126]}, "C44_C55_C66_GPa": {"r²SCAN+rVV10": [75, 60, 97], "r²SCAN": [74, 57, 94], "PBEsol": [69, 55, 91], "LDA": [71, 67, 97], "HSE06": [76, 55, 94]}, "Hill_bulk_and_shear_moduli_GPa": {"r²SCAN+rVV10": [199, 87], "r²SCAN": [192, 85], "PBEsol": [193, 82], "LDA": [215, 88], "HSE06": [189, 86]}, "gap_eV": {"r²SCAN+rVV10": 4.1, "r²SCAN": 4.14, "PBEsol": 3.69, "LDA": 3.66, "HSE06": 5.27}, "lattice_constants_A": {"r²SCAN+rVV10": [5.285, 5.1, 5.154], "r²SCAN": [5.304, 5.112, 5.168], "PBEsol": [5.274, 5.093, 5.145], "LDA": [5.222, 5.057, 5.104], "HSE06": [5.297, 5.106, 5.161]}, "what_explains_them_in_r²SCAN+rVV10": {"volume_per_cation_site_A3": 34.73, "density_g_per_cm3": 7.986, "by_element": {"Nd": {"coordination": 6.8, "bond_A": 2.366, "bader_charge_e": 2.21, "mean_born_charge_e": 4.14, "shift_against_O_pm_per_MV_per_cm": 1.25, "shift_against_O_pm_per_percent_of_strain": -1.7}, "Hf": {"coordination": 6.5, "bond_A": 2.124, "bader_charge_e": 2.72, "mean_born_charge_e": 5.18, "shift_against_O_pm_per_MV_per_cm": 1.02, "shift_against_O_pm_per_percent_of_strain": -0.81}, "Zr": {"coordination": 6.5, "bond_A": 2.144, "bader_charge_e": 2.68, "mean_born_charge_e": 5.28, "shift_against_O_pm_per_MV_per_cm": 0.99, "shift_against_O_pm_per_percent_of_strain": -0.69}, "O": {"coordination": 3.3, "bond_A": 2.147, "bader_charge_e": -1.36, "mean_born_charge_e": -2.63}}, "largest_shear_stress_that_the_held_shape_leaves_GPa": 0.8, "anions'_mean_polar_shift_A": 0.242, "vacancies'_and_guest_anions'_sites": [{"what": "anion vacancy", "bonded_sites": ["Hf", "Nd", "Zr"], "nearest_dopant_A": 2.0, "nearest_vacancy_A": 5.8}, {"what": "anion vacancy", "bonded_sites": ["Hf", "Hf", "Zr"], "nearest_dopant_A": 3.5, "nearest_vacancy_A": 5.8}], "effective_polar_frequency_per_cm": 283, "ions'_part_of_the_permittivity_33": {"linear": 22.9, "between fields of ±1 MV/cm": 23.0}, "with_the_ions_clamped": {"e33_C_per_m2": 0.51, "C33_GPa": 412}, "ions'_part_of_e33_C_per_m2": {"linear": -1.54, "between strains of ±0.5%": -1.54}}}, "tetragonal (P4₂/nmc)": {"mean_static_permittivity": {"r²SCAN+rVV10": 36.1, "r²SCAN": 45.8, "PBEsol": 38.4, "LDA": 33.6, "HSE06": 42.3}, "static_permittivity's_principal_values": {"r²SCAN+rVV10": [25.4, 37.5, 45.6], "r²SCAN": [26.0, 44.2, 67.2], "PBEsol": [27.2, 38.6, 49.4], "LDA": [25.8, 33.0, 41.9], "HSE06": [25.6, 39.8, 61.6]}, "mean_optical_permittivity": {"r²SCAN+rVV10": 4.85, "r²SCAN": 4.82, "PBEsol": 5.28, "LDA": 5.29, "HSE06": 4.52}, "Hill_bulk_and_shear_moduli_GPa": {"r²SCAN+rVV10": [205, 59]}, "gap_eV": {"r²SCAN+rVV10": 4.44, "r²SCAN": 4.46, "PBEsol": 3.93, "LDA": 3.94, "HSE06": 5.6}, "lattice_constants_A": {"r²SCAN+rVV10": [5.174, 5.136, 5.133], "r²SCAN": [5.196, 5.148, 5.145], "PBEsol": [5.159, 5.127, 5.123], "LDA": [5.109, 5.085, 5.081], "HSE06": [5.179, 5.139, 5.135]}, "share_of_Hf_and_Zr_with_eight_bonds_of_those_that_vacancies_allow": {"r²SCAN+rVV10": 0.76, "r²SCAN": 0.67, "PBEsol": 0.76, "LDA": 0.81, "HSE06": 0.81}, "what_explains_them_in_r²SCAN+rVV10": {"volume_per_cation_site_A3": 34.1, "density_g_per_cm3": 8.133, "by_element": {"Nd": {"coordination": 7.7, "bond_A": 2.399, "bader_charge_e": 2.22, "mean_born_charge_e": 4.16, "shift_against_O_pm_per_MV_per_cm": 0.96}, "Hf": {"coordination": 6.6, "bond_A": 2.138, "bader_charge_e": 2.73, "mean_born_charge_e": 5.23, "shift_against_O_pm_per_MV_per_cm": 1.66}, "Zr": {"coordination": 7.0, "bond_A": 2.163, "bader_charge_e": 2.69, "mean_born_charge_e": 5.38, "shift_against_O_pm_per_MV_per_cm": 1.06}, "O": {"coordination": 3.4, "bond_A": 2.169, "bader_charge_e": -1.37, "mean_born_charge_e": -2.66}}, "largest_shear_stress_that_the_held_shape_leaves_GPa": 0.3, "anions'_mean_tetragonal_shift_along_a_b_c_A": [0.14, 0.07, 0.07], "vacancies'_and_guest_anions'_sites": [{"what": "anion vacancy", "bonded_sites": ["Hf", "Hf", "Zr", "Zr"], "nearest_dopant_A": 4.0, "nearest_vacancy_A": 6.1}, {"what": "anion vacancy", "bonded_sites": ["Hf", "Zr", "Zr", "Zr"], "nearest_dopant_A": 4.0, "nearest_vacancy_A": 6.1}], "effective_polar_frequency_per_cm": 227, "ions'_part_of_the_permittivity_33": {"linear": 32.9, "between fields of ±1 MV/cm": 33.1}}}, "monoclinic (P2₁/c)": {"mean_static_permittivity": {"r²SCAN+rVV10": 18.9, "r²SCAN": 19.4, "PBEsol": 19.8, "LDA": 18.6, "HSE06": 18.7}, "static_permittivity's_principal_values": {"r²SCAN+rVV10": [16.2, 19.6, 21.0], "r²SCAN": [16.6, 20.0, 21.6], "PBEsol": [16.9, 20.3, 22.1], "LDA": [15.9, 19.2, 20.8], "HSE06": [16.2, 19.1, 20.7]}, "mean_optical_permittivity": {"r²SCAN+rVV10": 4.64, "r²SCAN": 4.61, "PBEsol": 5.02, "LDA": 5.03, "HSE06": 4.3}, "Hill_bulk_and_shear_moduli_GPa": {"r²SCAN+rVV10": [177, 85]}, "gap_eV": {"r²SCAN+rVV10": 4.11, "r²SCAN": 4.14, "PBEsol": 3.64, "LDA": 3.61, "HSE06": 5.25}, "lattice_constants_A": {"r²SCAN+rVV10": [5.325, 5.178, 5.245], "r²SCAN": [5.354, 5.198, 5.25], "PBEsol": [5.325, 5.178, 5.236], "LDA": [5.269, 5.133, 5.199], "HSE06": [5.354, 5.202, 5.236]}, "what_explains_them_in_r²SCAN+rVV10": {"angles_deg": [90.0, 90.0, 98.5], "volume_per_cation_site_A3": 35.75, "density_g_per_cm3": 7.758, "by_element": {"Nd": {"coordination": 6.7, "bond_A": 2.356, "bader_charge_e": 2.2, "mean_born_charge_e": 4.12, "shift_against_O_pm_per_MV_per_cm": 0.62}, "Hf": {"coordination": 6.5, "bond_A": 2.122, "bader_charge_e": 2.71, "mean_born_charge_e": 5.13, "shift_against_O_pm_per_MV_per_cm": 0.57}, "Zr": {"coordination": 6.5, "bond_A": 2.139, "bader_charge_e": 2.67, "mean_born_charge_e": 5.19, "shift_against_O_pm_per_MV_per_cm": 0.59}, "O": {"coordination": 3.3, "bond_A": 2.144, "bader_charge_e": -1.36, "mean_born_charge_e": -2.6}}, "largest_shear_stress_that_the_held_shape_leaves_GPa": 0.4, "vacancies'_and_guest_anions'_sites": [{"what": "anion vacancy", "bonded_sites": ["Hf", "Nd", "Zr"], "nearest_dopant_A": 2.1, "nearest_vacancy_A": 5.5}, {"what": "anion vacancy", "bonded_sites": ["Hf", "Hf", "Zr"], "nearest_dopant_A": 3.6, "nearest_vacancy_A": 5.5}], "effective_polar_frequency_per_cm": 328, "ions'_part_of_the_permittivity_33": {"linear": 14.9, "between fields of ±1 MV/cm": 14.9}}}}, "changes": {"from": "Hf0.5Zr0.5O2, stress-free", "the polar phase's mean static permittivity": {"r²SCAN+rVV10": 1.7, "r²SCAN": 1.6, "PBEsol": 2.0, "LDA": 2.1, "HSE06": 1.9, "methods_agree_on_the_sign": "yes"}, "the polar phase's e33, in C/m²": {"r²SCAN+rVV10": 0.49, "r²SCAN": 0.5, "PBEsol": 0.54, "LDA": 0.42, "HSE06": 0.53, "methods_agree_on_the_sign": "yes"}, "the polar phase's d33 with its plane clamped, in pm/V": {"r²SCAN+rVV10": 1.18, "r²SCAN": 1.23, "PBEsol": 1.46, "LDA": 0.99, "HSE06": 1.25, "methods_agree_on_the_sign": "yes"}, "the tetragonal phase's mean static permittivity": {"r²SCAN+rVV10": -24.1, "r²SCAN": -31.5, "PBEsol": -25.0, "LDA": -12.6, "HSE06": -20.6, "methods_agree_on_the_sign": "yes"}, "the monoclinic phase's mean static permittivity": {"r²SCAN+rVV10": 0.4, "r²SCAN": 0.6, "PBEsol": 0.4, "LDA": 0.1, "HSE06": 0.6, "methods_agree_on_the_sign": "too close to tell"}}, "r²SCAN+rVV10_structure_of_the_polar_phase": {"cell_A": [[10.571, 0.0, 0.0], [0.0, 10.2, 0.0], [0.0, 0.0, 10.307]], "fractional_positions": {"Nd": "0.9874 0.9993 0.0003; 0.7605 0.4875 0.7349; 0.5036 0.4938 0.4967; 0.5105 0.2499 0.2456", "Hf": "0.9843 0.9897 0.5067; 0.0188 0.7574 0.2494; 0.9911 0.4936 0.4931; 0.0177 0.2589 0.7506; 0.7365 0.7576 0.5009; 0.7613 0.2507 0.4847; 0.4963 0.7680 0.7471; 0.5112 0.7539 0.2416; 0.4819 0.4950 0.0052; 0.5077 0.2600 0.7668; 0.2604 0.9886 0.2500; 0.2325 0.7565 0.9981; 0.2286 0.7549 0.5026; 0.2320 0.2664 0.0061", "Zr": "0.0164 0.7547 0.7519; 0.9837 0.4926 0.9996; 0.0203 0.2614 0.2532; 0.7642 0.9903 0.7485; 0.7629 0.9907 0.2640; 0.7395 0.7702 0.0187; 0.7683 0.4909 0.2485; 0.7345 0.2610 0.9985; 0.4792 0.9916 0.9983; 0.4780 0.9749 0.4848; 0.2590 0.9962 0.7486; 0.2685 0.4914 0.7499; 0.2643 0.4928 0.2511; 0.2392 0.2597 0.5041", "O": "0.8540 0.8483 0.8741; 0.8816 0.8486 0.6263; 0.8663 0.8580 0.3824; 0.8746 0.8524 0.1401; 0.9307 0.5953 0.8239; 0.8252 0.5870 0.5413; 0.9367 0.5912 0.3104; 0.8135 0.5940 0.0613; 0.8733 0.3436 0.8758; 0.8977 0.3530 0.6151; 0.8791 0.3602 0.3702; 0.8857 0.3627 0.1246; 0.9270 0.0924 0.8055; 0.8196 0.0851 0.5774; 0.9213 0.1040 0.3429; 0.8059 0.1086 0.1042; 0.6110 0.8627 0.8754; 0.6229 0.9079 0.6207; 0.6116 0.8688 0.3754; 0.6301 0.9029 0.1301; 0.6106 0.6536 0.6321; 0.6741 0.6467 0.3345; 0.5726 0.6614 0.0707; 0.6070 0.3931 0.8747; 0.6332 0.3195 0.6173; 0.6467 0.3796 0.3685; 0.6367 0.4008 0.1151; 0.6757 0.1486 0.8213; 0.6586 0.1185 0.3776; 0.5647 0.1594 0.0455; 0.3575 0.8614 0.8730; 0.3767 0.8564 0.6208; 0.3622 0.8426 0.3756; 0.3832 0.8558 0.1229; 0.4437 0.5980 0.8307; 0.3247 0.6051 0.5858; 0.4310 0.5891 0.3027; 0.3179 0.5971 0.0689; 0.3655 0.3598 0.8785; 0.3847 0.3507 0.6357; 0.3587 0.3592 0.3785; 0.3726 0.3658 0.1190; 0.4294 0.0867 0.8193; 0.3423 0.0995 0.5738; 0.4241 0.0653 0.3208; 0.3183 0.0952 0.0773; 0.1195 0.8846 0.8659; 0.1333 0.8937 0.6208; 0.1115 0.8951 0.3747; 0.1406 0.8832 0.1292; 0.1835 0.6526 0.8251; 0.0695 0.6561 0.5751; 0.1791 0.6568 0.3298; 0.0646 0.6627 0.0707; 0.1172 0.3917 0.8761; 0.1391 0.3946 0.6256; 0.1197 0.3925 0.3759; 0.1317 0.4047 0.1260; 0.1780 0.1547 0.8342; 0.0792 0.1507 0.5810; 0.1818 0.1540 0.3285; 0.0773 0.1738 0.0868"}}, "notes_on_the_results": {"doubts": ["In r²SCAN+rVV10, r²SCAN and PBEsol the tetragonal cell has distorted with the cell's own period, and only 67 to 76% of the Hf and Zr that could have eight bonds keep them. That can halve its permittivity."]}, "run_times": ["one phase's search with PET-MAD, and its r²SCAN+rVV10 relaxations in our DFT code, 6 runs (94 atoms): 912 to 5,018 s each on 8 vCPUs (AMD EPYC).", "r²SCAN+rVV10 relaxations and responses to fields and strains, for 3 phases, in our DFT code (94 atoms): 2,899 s on 16 vCPUs (AMD EPYC).", "the phases relaxed again in r²SCAN, in our DFT code, with steps from PET-MAD (94 atoms): 227 s on 8 vCPUs (AMD EPYC).", "r²SCAN relaxations and responses to fields and strains, for 3 phases, in our DFT code (94 atoms): 1,769 s on 16 vCPUs (AMD EPYC).", "the phases relaxed again in PBEsol, in our DFT code, with steps from PET-MAD (94 atoms): 224 s on 8 vCPUs (AMD EPYC).", "PBEsol relaxations and responses to fields and strains, for 3 phases, in our DFT code (94 atoms): 1,423 s on 16 vCPUs (AMD EPYC).", "the phases relaxed again in LDA, in our DFT code, with steps from PET-MAD (94 atoms): 248 s on 8 vCPUs (AMD EPYC).", "LDA relaxations and responses to fields and strains, for 3 phases, in our DFT code (94 atoms): 1,324 s on 16 vCPUs (AMD EPYC).", "HSE06 relaxations and responses to fields and strains, for 3 phases, in our DFT code (94 atoms): 477 s on one H200."]}